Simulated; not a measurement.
{"formula": "Cu2GaAlSe4", "space_group": "I-42m", "property": "point defect", "of": {"defect": "Cu on Ga's site"}, "method": {"name": "r²SCAN supercell at one k-point, searched from several starting structures in PBEsol, corrected for its size, and set against HSE06's band edges", "program": "VASP 6.6.1, with our DFT code for the band edges and the permittivity, and pydefect 0.10.1 for the correction"}, "notes": ["Charges from +2 to −4 were calculated, in a supercell of 48 atoms whose images lie 10.4 Å apart. There, at one mean-value k-point, away from Γ, VASP relaxed 21 defect structures with PBEsol, and then, with r²SCAN, the best at each charge that the defect held. A relaxation stops, often at its first step in the second functional, once it is predicted to gain under 4 meV more in the first or 8 meV in the second, and that gain is counted. One that runs out of steps may have up to 50 meV left. The size correction (after Kumagai and Oba) uses a static permittivity of 9.9 to 10.7 by axis.", "The remaining notes are on the crystal's structure and ground state.", "r²SCAN puts Cu's and Ag's filled d levels too high, so such a compound's gap is typically 0.6 to 1.1 eV too narrow, and can close."], "caution": "Some of these results are doubtful; see the notes after them.", "structure": {"cell": {"a": 5.542, "c": 11.294}, "sites": [["Cu", "4d", 0, 0.5, 0.25], ["Ga", "2a", 0, 0, 0], ["Al", "2b", 0, 0, 0.5], ["Se", "8i", 0.2481, 0.2481, 0.3728]], "relaxed_in": "r²SCAN", "starting_structure": "a calculated one from the Alexandria database"}, "values": {"host_band_gap_eV": 1.37, "stable_charges": [0, -1, -2], "further_charges_may_be_stable": true, "transition_levels": [{"charges": "0/-1", "above_valence_band_eV": null, "below_conduction_band_eV": null}, {"charges": "-1/-2", "above_valence_band_eV": 1.12, "below_conduction_band_eV": 0.24}], "formation_energy_with_fermi_level_at_valence_band_top_eV": {"0": null, "-1": 0.78, "-2": 1.91}, "formation_energy_with_fermi_level_in_mid_gap_eV": 0.1, "growth_for_these_energies": {"favours_the_defect": "most", "chemical_potentials_from_elements_at_0_K_eV": {"Cu": 0.0, "Ga": -1.34}, "in_equilibrium_with": ["the phases into which the crystal would decompose, in its place", "solid CuGaSe₂ from the Materials Project", "solid Cu₂GaSe₃ from OQMD"]}, "opposite_growth": {"chemical_potentials_from_elements_at_0_K_eV": {"Cu": 0.0, "Ga": -0.47}, "in_equilibrium_with": ["the phases into which the crystal would decompose, in its place", "solid CuGaSe₂ from the Materials Project", "solid GaSe from the Materials Project"], "adds_to_formation_energy_eV": 0.87}, "unpaired_electrons": {"0": 2, "-1": 1, "-2": 0}}, "ground_state": {"method": "r²SCAN", "program": "our DFT code", "energy_above_hull_meV_per_atom": 13, "magnetic_order": "none"}, "notes_on_the_results": {"notes": ["Aligned by the mean electrostatic potential, HSE06's valence-band top lies 0.63 eV below r²SCAN's, and its conduction-band bottom 0.12 eV above r²SCAN's, whose gap is 0.62 eV with the supercell's settings. Unless it is said below, a deep level stays put while those edges move, so its depth changes by that edge's shift.", "At a charge of 0 the hole has a wide orbital made of the band's own states, so that hole's energy is counted from the valence-band top, and moves with it from r²SCAN to HSE06. It isn't clear whether one of its orbitals shifts with a band edge from r²SCAN to HSE06, which leaves its acceptor level (between 0.00 and 0.63 eV above the valence-band top) unsettled.", "At a charge of −2, it has 4 Se at 2.42 Å, where Ga had 4 Se at 2.44 Å. At a charge of −1, with one unpaired electron and 32% of the atoms' spin on three Cu, it has 4 Se at 2.42 Å, where Ga had 4 Se at 2.44 Å. At a charge of 0, with two unpaired electrons and 35% of the atoms' spin on five Cu, it has 4 Se at 2.41 Å, where Ga had 4 Se at 2.44 Å.", "These energies put the crystal 13 meV per atom above its competing phases of other formulas, which is within the functional's error, so it is taken as level with them, which narrows the chemical potentials' range or fixes them.", "The following capture's numbers are only for information, and aren't settled, since its level may in truth be shallow. At a charge of −2 the defect can capture a hole from the valence-band top, which frees 1.13 eV. The atoms then move, by 0.6 amu^½ Å in mass-weighted distance, and give 0.06 eV to phonons, so the emission peaks at 1.07 eV. Of that relaxation, 0.04 eV is the correction for the cell's size, mostly for the ions' polarisation beyond it. The motion and its forces are only those within the cell. They relax too little within the cell for the phonons' energy to be told from noise, but by a classical estimate the band is 0.13 eV wide at half its height at 300 K. As it came, that energy is 36 meV, for a Huang–Rhys factor of 1.6, which is only for information. The two states' parabolas cross 4.8 eV up, which is the classical barrier to capture without light. Any error in HSE06's gap passes into these energies.", "Where Cu has a partly filled d or f shell, its levels are less sure, since r²SCAN misplaces such a shell. That near the conduction-band bottom, and at so high a charge, (−1/−2) may not lie in the gap at all, given the error of the correction for the cell's size.", "These numbers aren't settled, and are only for information. With the Fermi level at the valence-band top, the formation energy came out at 2.39 eV at a charge of +2, 1.74 eV at +1 and 0.78 eV at 0. Counted from the valence-band top, the runs put the level (0/−1) at 0.01 eV.", "With the Fermi level at the valence-band top, the formation energy is 6.88 eV at a charge of −4. By these runs that charge is never stable, and in a larger cell the defect may not keep it.", "With the Fermi level less than 0.59 eV below the conduction-band bottom its energy is below zero, so it would form until it had pushed the Fermi level back.", "The depth of the level (−1/−2) is nearly all the valence-band top's move to HSE06's and the size correction, so it may in truth be shallow. Each charge's spin was chosen at a k-point that splits degenerate levels, and in PBEsol unless another came close there, so a higher one may be the true one. Only the nearest neighbours are listed, so longer bonds may be left out.", "The remaining notes are on the crystal's structure and ground state.", "Another structure of this formula, one from the Materials Project in space group I-4, lies 12 meV per atom below the crystal."], "on_the_method": {"known_error": "This sort of defect wasn't checked systematically, but donors' levels deeper than 0.1 eV were 0.4 eV from measured ones on average, and anion vacancies' 0.6 eV; formation energies were 0.5 eV off for Schottky and Frenkel pairs, nearly all in halides, and a like calculation of neutral oxygen vacancies was 0.8 eV off."}}, "run_times": {"this_property": ["Our DFT code, r²SCAN single point (8 atoms, 75 k-points): 7 s on 4 vCPUs (AMD EPYC).", "Our DFT code, HSE06 single point with band energies (8 atoms, 5×5×5 k-mesh, bands at 1 k-point): 75 s on 16 vCPUs (AMD EPYC).", "Our DFT code, r²SCAN single point with band energies (8 atoms, 147 k-points, bands at 4 k-points): 8 s on 4 vCPUs (AMD EPYC).", "Our DFT code, r²SCAN DFPT Γ-point phonons, permittivity and Born charges with their ground state (8 atoms, 245 k-points, further k-points of its own for the field's response): 2.5 min on 16 vCPUs (Intel Xeon).", "pydefect, finite-size charge corrections, 27 runs: 2 to 4 s each on 4 vCPUs (AMD EPYC), summing to 56 s.", "Its runs, timed or not, include those on the perfect crystal, and any on an element, but not those behind its hull of competing phases."]}}